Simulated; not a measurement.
{"material": "amorphous SiO₂/largely crystalline HfO₂ with an oxide layer of 75% Eu and 25% La", "family": "dipole layers between amorphous silica and largely crystalline hafnia", "design": {"dopant": "Eu", "codopant": "La", "share": 25}, "added_cations_1e14_per_cm2": {"Eu": 5.44, "La": 1.81}, "method": "Learned potentials made this structure. NEP89 quenched the two films, and PET-MAD relaxed them, and then, with every mass set to 25 u, melted the middle of the stack at 5000 K, held it at 3200 K for 4.5 ps, cooled it to 1400 K in 9 ps and then to 100 K, and relaxed it. r²SCAN in VASP at 420 eV (PAW, Γ point, dipole correction) then relaxed it for up to 12 steps, towards 0.12 eV/Å. Atoms tagged 0 stayed where the potentials put them, and those tagged 2 moved as one body. A threshold shift is the vacuum step of a blank, which is the same stack with a layer of HfO₂, less this stack's. The learned potential is poor for open 4f shells, so it melted Y in place of Eu, and only the DFT relaxation tells the two apart. There Eu is trivalent, with its 4f electrons held in the core, so their levels are left out of the gap. Our DFT code has no PAW file of Eu, Gd or Yb with 4f in the core, so VASP calculated these cells. The undoped ones are our DFT code's.", "check_against_measurements": "This method missed its check: for six elements, differences between mean shifts were 0.32 V off, where 0.25 was allowed and predicting no change gives 0.44. That supports a large change's direction, and not its size. The other quantities are unchecked. No measured shift was compared for Eu.", "limits": "There is no silicon channel, gate metal or fixed charge, and the layer was put at the interface by hand. The potentials have no explicit long-range electrostatics. PET-MAD's energies favour large dipoles more than r²SCAN's do, so it probably exaggerates differences between layers. The slab's free faces can set its gap. The melt's height is fixed by an assumed volume for each oxide, which the added thickness mostly repeats.", "note": "This is one small glass. Its step scatters from glass to glass by 0.6 to 1.2 V, depending on the layer, so only the mean of many is a prediction. A state's shares are of its weight inside VASP's PAW spheres, and another division would give other shares.", "zero_of_the_shifts": "The blank only adds HfO₂ to HfO₂, which should shift nothing, yet its vacuum step lies 0.26 ± 0.05 V from that of the stack with no layer, for an unknown cause. So the zero of these shifts is unsure by about that much, and those from the blank were mostly more negative than the measured ones.", "threshold_shift_of_all_cells_V": {"mean": -0.453, "standard_error": 0.068, "cells": 128, "mean_from_the_stack_with_no_layer": -0.188}, "r2SCAN": {"vacuum_step_hafnia_less_silica_eV": -1.758, "slab_gap_eV": 4.059, "highest_filled_state_shares": {"O": 0.95, "Si": 0.01, "Hf": 0.0, "Eu": 0.0, "La": 0.05}, "lowest_empty_state_shares": {"O": 0.14, "Si": 0.0, "Hf": 0.85, "Eu": 0.0, "La": 0.0}, "threshold_shift_V": 0.296, "largest_force_left_eV_per_angstrom": 0.143, "dopants": {"Eu": {"effective_coordination_number": 5.9, "oxygen_bond_angstrom": 2.325, "share_of_its_oxygens_on_Si": 0.54, "share_of_its_oxygens_on_Hf": 0.58}, "La": {"effective_coordination_number": 4.37, "oxygen_bond_angstrom": 2.385, "share_of_its_oxygens_on_Si": 0.91, "share_of_its_oxygens_on_Hf": 0.18}}, "Si_O_Si_bridges": 38, "oxygens_on_one_Si": 19, "O_O_bonds": 0}, "structure_from_the_learned_potentials": {"cell_angstrom": [10.5, 10.5, 30.0], "elements": "O Si O O O O O O O O O O O Si Si Si O O Si Si O O O O Si Si O Si Si O Si O Si O O O O Si O Si Si O O O Si O O O O O Si O O O O O O O Si O Si O Si O O Si Si Si Si O O O Hf O O Hf Hf O O O O O O O O O O O O Hf O O O Hf O Hf O O O O O O Hf O Hf O O Hf Hf Hf O O Hf O O O Hf Hf O O O O Hf O Hf Hf O Hf O Hf O Hf O O Hf Hf O O O Hf O O O Hf O O O Eu O O Eu O O O O La Eu Eu O O Eu O Eu La", "tags": "01100111000100001100110111110001100100111000001010010110000111100011001111121122222111212221111211212221112211212222112211212122112221122211121211111111111111111111", "positions_angstrom": [[9.02, 7.674, 6.381], [9.912, 8.015, 11.579], [0.438, 7.352, 10.559], [6.569, 7.898, 8.99], [5.704, 0.952, 8.032], [5.736, 7.617, 12.856], [2.805, 6.789, 17.206], [1.786, 9.938, 10.528], [7.184, 9.766, 6.443], [5.627, 4.313, 5.815], [6.888, 3.154, 7.699], [1.828, 0.792, 12.927], [9.786, 10.264, 6.34], [10.114, 6.482, 6.719], [3.222, 9.884, 6.661], [6.782, 3.162, 6.071], [10.344, 9.487, 12.096], [0.598, 9.326, 14.818], [4.653, 4.762, 7.08], [9.652, 3.538, 6.355], [5.736, 6.064, 10.734], [10.408, 4.77, 10.095], [3.261, 10.345, 8.213], [5.864, 2.354, 10.101], [5.88, 6.041, 12.374], [1.22, 6.146, 9.807], [2.593, 1.792, 9.945], [10.09, 8.095, 14.513], [9.175, 4.836, 8.977], [6.327, 1.685, 5.58], [5.993, 0.391, 6.508], [7.033, 10.324, 10.119], [4.927, 8.29, 14.099], [0.166, 2.249, 6.214], [3.303, 5.57, 6.656], [10.497, 1.4, 11.27], [5.41, 5.811, 8.046], [2.508, 6.942, 7.073], [5.596, 0.504, 12.124], [6.508, 1.115, 10.973], [7.666, 8.93, 9.648], [2.224, 7.022, 8.665], [3.272, 8.268, 6.58], [9.987, 6.098, 8.311], [8.67, 9.215, 6.871], [1.891, 0.118, 6.039], [8.427, 8.206, 10.915], [4.352, 3.371, 7.917], [5.549, 3.978, 15.15], [10.084, 5.055, 5.908], [0.534, 0.724, 6.743], [7.259, 5.425, 12.912], [1.067, 7.062, 6.361], [4.586, 5.254, 13.035], [2.305, 5.304, 10.608], [8.748, 9.251, 8.493], [8.274, 3.358, 5.499], [9.363, 3.619, 7.938], [5.638, 2.512, 8.505], [10.473, 6.177, 17.73], [6.086, 2.44, 15.598], [3.143, 4.803, 15.384], [9.343, 1.997, 12.308], [4.597, 10.316, 5.94], [0.81, 0.624, 8.372], [6.348, 6.304, 9.246], [0.958, 0.117, 11.752], [4.122, 4.219, 14.209], [2.168, 0.381, 9.262], [7.698, 5.417, 9.241], [9.336, 1.137, 13.69], [7.88, 1.717, 11.657], [0.286, 7.379, 19.196], [2.319, 6.619, 19.853], [7.138, 3.446, 20.793], [1.903, 0.76, 24.068], [3.587, 0.808, 17.473], [0.239, 3.418, 20.807], [3.652, 7.158, 24.5], [3.652, 9.965, 24.441], [7.151, 9.967, 24.448], [7.154, 1.909, 24.499], [3.653, 4.716, 24.446], [7.552, 5.952, 19.902], [7.161, 8.838, 20.904], [0.011, 1.368, 17.097], [8.892, 4.762, 22.492], [1.502, 3.993, 18.366], [8.901, 7.484, 22.684], [8.902, 0.762, 24.071], [5.401, 10.01, 22.487], [5.679, 8.851, 18.815], [3.715, 9.378, 17.368], [1.698, 10.188, 20.301], [0.172, 8.811, 20.897], [1.903, 6.01, 24.073], [3.48, 8.974, 13.727], [7.238, 2.388, 16.717], [8.891, 10.011, 22.486], [4.57, 7.283, 15.294], [7.15, 4.718, 24.454], [5.401, 4.762, 22.491], [5.404, 0.761, 24.072], [3.658, 9.281, 20.562], [6.929, 2.426, 18.683], [2.564, 0.475, 15.723], [3.652, 1.906, 24.498], [0.153, 3.347, 22.972], [0.31, 2.285, 18.711], [1.816, 4.739, 20.327], [1.9, 4.758, 22.49], [8.919, 3.194, 18.846], [3.654, 8.596, 22.969], [1.903, 2.232, 22.681], [5.403, 7.483, 22.687], [1.9, 10.007, 22.485], [3.59, 7.907, 18.781], [8.908, 4.554, 20.379], [0.15, 9.966, 24.438], [0.153, 7.158, 24.498], [2.241, 1.188, 19.0], [6.986, 6.527, 16.949], [0.153, 8.595, 22.968], [5.157, 1.119, 18.898], [7.152, 3.352, 22.975], [8.883, 9.88, 20.368], [7.154, 7.16, 24.501], [3.653, 3.347, 22.972], [10.411, 0.729, 20.048], [5.649, 10.156, 20.255], [0.154, 1.907, 24.497], [8.901, 6.012, 24.076], [5.405, 2.234, 22.686], [8.595, 8.625, 14.697], [7.113, 7.405, 18.614], [5.404, 6.011, 24.076], [8.903, 2.235, 22.684], [0.151, 4.716, 24.443], [3.54, 3.836, 20.81], [1.276, 5.252, 16.526], [7.464, 0.709, 19.861], [1.902, 7.481, 22.683], [10.429, 5.918, 20.498], [7.152, 8.601, 22.972], [9.923, 7.221, 13.008], [5.703, 9.617, 14.622], [5.659, 3.88, 18.364], [4.098, 0.725, 13.845], [1.606, 8.909, 18.782], [0.392, 6.812, 15.229], [2.507, 8.53, 15.66], [9.849, 3.489, 12.618], [3.51, 2.925, 13.474], [6.489, 1.67, 14.277], [4.704, 1.761, 16.114], [1.862, 3.272, 11.429], [5.442, 4.862, 20.265], [4.983, 5.658, 16.737], [5.032, 6.487, 18.879], [0.264, 3.947, 15.482], [7.479, 10.294, 13.682], [8.955, 8.436, 18.899], [0.587, 1.136, 15.077], [9.1, 5.047, 14.154]]}, "structure_after_r2SCAN": {"cell_angstrom": [10.5, 10.5, 30.0], "elements": "O Si O O O O O O O O O O O Si Si Si O O Si Si O O O O Si Si O Si Si O Si O Si O O O O Si O Si Si O O O Si O O O O O Si O O O O O O O Si O Si O Si O O Si Si Si Si O O O Hf O O Hf Hf O O O O O O O O O O O O Hf O O O Hf O Hf O O O O O O Hf O Hf O O Hf Hf Hf O O Hf O O O Hf Hf O O O O Hf O Hf Hf O Hf O Hf O Hf O O Hf Hf O O O Hf O O O Hf O O O Eu O O Eu O O O O La Eu Eu O O Eu O Eu La", "tags": "01100111000100001100110111110001100100111000001010010110000111100011001111121122222111212221111211212221112211212222112211212122112221122211121211111111111111111111", "positions_angstrom": [[9.02, 7.674, 6.381], [9.87, 7.979, 11.532], [0.41, 7.363, 10.505], [6.569, 7.898, 8.99], [5.704, 0.952, 8.032], [5.57, 7.6, 12.825], [2.539, 6.711, 17.172], [1.749, 9.926, 10.508], [7.184, 9.766, 6.443], [5.627, 4.313, 5.815], [6.888, 3.154, 7.699], [1.668, 0.814, 12.877], [9.786, 10.264, 6.34], [10.114, 6.482, 6.719], [3.222, 9.884, 6.661], [6.782, 3.162, 6.071], [10.286, 9.439, 12.057], [0.296, 9.318, 14.769], [4.653, 4.762, 7.08], [9.652, 3.538, 6.355], [5.679, 6.046, 10.705], [10.37, 4.764, 10.118], [3.261, 10.345, 8.213], [5.773, 2.352, 10.095], [5.737, 6.027, 12.341], [1.23, 6.169, 9.794], [2.589, 1.777, 9.957], [9.909, 8.014, 14.459], [9.175, 4.836, 8.977], [6.327, 1.685, 5.58], [5.993, 0.391, 6.508], [7.038, 10.323, 10.143], [4.685, 8.241, 14.04], [0.166, 2.249, 6.214], [3.303, 5.57, 6.656], [10.357, 1.33, 11.173], [5.41, 5.811, 8.046], [2.508, 6.942, 7.073], [5.496, 0.468, 12.064], [6.429, 1.116, 10.949], [7.654, 8.934, 9.638], [2.224, 7.022, 8.665], [3.272, 8.268, 6.58], [9.987, 6.098, 8.311], [8.67, 9.215, 6.871], [1.891, 0.118, 6.039], [8.377, 8.167, 10.9], [4.352, 3.371, 7.917], [5.315, 3.865, 15.103], [10.084, 5.055, 5.908], [0.534, 0.724, 6.743], [7.106, 5.404, 12.895], [1.067, 7.062, 6.361], [4.452, 5.234, 13.002], [2.278, 5.308, 10.615], [8.748, 9.251, 8.493], [8.274, 3.358, 5.499], [9.363, 3.619, 7.938], [5.638, 2.512, 8.505], [10.222, 6.161, 17.636], [5.867, 2.333, 15.569], [2.906, 4.755, 15.298], [9.224, 1.922, 12.234], [4.597, 10.316, 5.94], [0.81, 0.624, 8.372], [6.348, 6.304, 9.246], [0.858, 0.092, 11.693], [3.931, 4.194, 14.146], [2.168, 0.381, 9.262], [7.698, 5.417, 9.241], [9.142, 1.006, 13.571], [7.761, 1.837, 11.57], [-0.116, 7.336, 19.133], [1.974, 6.539, 19.805], [6.745, 3.378, 20.739], [1.483, 0.711, 24.003], [3.256, 0.793, 17.433], [-0.16, 3.364, 20.766], [3.232, 7.11, 24.435], [3.232, 9.917, 24.376], [6.731, 9.919, 24.383], [6.734, 1.86, 24.434], [3.233, 4.668, 24.381], [7.192, 5.894, 19.865], [6.764, 8.785, 20.846], [-0.351, 1.343, 17.058], [8.473, 4.714, 22.427], [1.153, 3.934, 18.328], [8.482, 7.436, 22.62], [8.482, 0.714, 24.006], [4.981, 9.962, 22.422], [5.295, 8.855, 18.769], [3.33, 9.374, 17.386], [1.307, 10.123, 20.223], [-0.224, 8.76, 20.846], [1.483, 5.962, 24.008], [3.258, 8.939, 13.622], [6.964, 2.316, 16.744], [8.472, 9.963, 22.422], [4.296, 7.229, 15.211], [6.73, 4.67, 24.389], [4.982, 4.714, 22.426], [4.984, 0.713, 24.007], [3.256, 9.226, 20.518], [6.572, 2.361, 18.675], [2.272, 0.509, 15.696], [3.232, 1.858, 24.433], [-0.267, 3.299, 22.908], [-0.059, 2.231, 18.671], [1.404, 4.69, 20.277], [1.48, 4.71, 22.425], [8.554, 3.134, 18.826], [3.234, 8.548, 22.905], [1.483, 2.184, 22.616], [4.983, 7.435, 22.622], [1.48, 9.959, 22.42], [3.217, 7.86, 18.745], [8.51, 4.492, 20.332], [-0.27, 9.918, 24.373], [-0.266, 7.11, 24.433], [1.862, 1.113, 18.946], [6.707, 6.56, 16.984], [-0.267, 8.547, 22.904], [4.779, 1.101, 18.899], [6.733, 3.304, 22.91], [8.501, 9.832, 20.324], [6.734, 7.112, 24.436], [3.233, 3.299, 22.907], [10.02, 0.657, 19.969], [5.257, 10.123, 20.206], [-0.266, 1.859, 24.432], [8.481, 5.964, 24.011], [4.985, 2.186, 22.622], [8.359, 8.344, 14.599], [6.731, 7.404, 18.652], [4.984, 5.963, 24.012], [8.483, 2.187, 22.62], [-0.268, 4.668, 24.379], [3.092, 3.731, 20.784], [1.055, 5.23, 16.492], [7.084, 0.641, 19.81], [1.483, 7.433, 22.618], [10.04, 5.843, 20.393], [6.732, 8.553, 22.908], [9.877, 7.151, 12.936], [5.463, 9.55, 14.607], [5.294, 3.8, 18.291], [3.909, 0.699, 13.767], [1.225, 8.821, 18.734], [0.276, 6.766, 15.183], [2.215, 8.51, 15.589], [9.814, 3.371, 12.638], [3.308, 2.925, 13.384], [6.348, 1.564, 14.275], [4.49, 1.635, 16.08], [1.735, 3.267, 11.374], [5.001, 4.812, 20.202], [4.732, 5.606, 16.697], [4.711, 6.504, 18.846], [0.079, 3.875, 15.456], [7.291, 10.1, 13.597], [8.583, 8.387, 18.876], [0.342, 1.364, 15.013], [8.971, 5.028, 14.026]]}, "run_times": ["melt and quench of 2 cells with the learned potential PET-MAD, 64 runs (164 atoms): 1,841 to 7,386 s each on 4 vCPUs (AMD EPYC, Intel Xeon).", "r²SCAN relaxation in VASP, 128 runs (164 atoms): 1,684 to 7,032 s each on 16 vCPUs (AMD EPYC, Intel Xeon).", "HSE06 single point in VASP, 4 runs (164 atoms): 1,469 to 5,395 s each on 16 vCPUs (AMD EPYC, Intel Xeon)."]}